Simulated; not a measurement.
{"formula": "Zr3Fe", "space_group": "C2/m", "property": "surface energy and work function", "of": {"face": "(0 0 1)", "termination": "Zr, with Fe at 1.62 Å beneath it as cut"}, "method": {"name": "r²SCAN on a slab", "program": "dft", "known_error": "In our r²SCAN tests on four faces of Fe and Ni, work functions were 0.25 to 1.0 eV too low, and Fe's mean surface energy matched measurement; other magnets' are untested."}, "notes": ["The slab was started in the crystal's magnetic order, and no other was tried at the face.", "The surface stress is rough: in our test on one face of a metal, it went from 0.8 to 1.9 N/m with the mesh and the thickness.", "The moments are sizes, for each element's outermost atoms, however deep those lie. Each is within a sphere whose radius is about 0.4 of its atom's shortest bond, so a change in that bond at the face changes the value by that alone.", "The cut breaks 38.3 Zr–Zr (3.13 to 3.32 Å) and 10.9 Zr–Fe (2.89 Å) bonds per nm², for the two new faces together.", "The slab is bare and stoichiometric. A learned potential (PET-OMat) chose its cut and starting positions, from which r²SCAN relaxed it. A reconstruction may have been missed, and no other thickness was tried.", "The remaining notes are on the crystal's structure and ground state.", "r²SCAN puts the magnetic metals Cr, Fe and Co too low in energy beside many of their compounds, so one that has been made can seem unstable, most of all where that element is among its competing phases.", "r²SCAN can give a metal moments that are too large, or that the real one lacks, and can choose the wrong order."], "caution": "The crystal's structure or ground state is in some doubt; see the notes after the results.", "structure": {"cell": {"a": 11.049, "b": 3.307, "c": 8.852, "beta": 91.86}, "sites": [["Zr", "4i", 0.0717, 0, 0.2599], ["Zr", "4i", 0.3594, 0, 0.4363], ["Zr", "4i", 0.3662, 0, 0.0535], ["Fe", "4i", 0.2381, 0, 0.7634]], "relaxed_in": "r²SCAN", "starting_structure": "a measured one from the Crystallography Open Database", "slab": {"atoms": 32, "thickness_A": 17.7, "surface_cell": {"a": 3.31, "b": 11.05, "gamma": 90.0}}}, "values": {"surface_energy_J_per_m2": 1.76, "work_function_eV": 3.01, "tensile_surface_stress_averaged_over_directions_N_per_m": 1.1, "outer_atoms_move_out_from_slab_middle_A": {"Zr": -0.31}, "moment_within_spheres_of_topmost_atoms_μB": {"Fe": 1.36}, "their_moment_within_spheres_in_the_crystal_μB": {"Fe": 1.71}}, "ground_state": {"method": "r²SCAN", "program": "dft", "energy_above_hull_meV_per_atom": 77, "magnetic_order": "antiferromagnetic"}, "notes_on_the_results": {"notes": ["Another cut of this face gives 1.71 J/m².", "The remaining notes are on the crystal's structure and ground state.", "The crystal's relaxation began in space group Cmcm with 8 atoms in the primitive cell, and didn't keep that symmetry.", "Against the structure on which the magnetic orders were first compared, the lowest one's relaxation strains the crystal by up to 1.6% and shifts atoms by up to 0.12 Å."]}, "run_times": {"this_property": ["The learned potential PET-OMat, first guess at the structure, which DFT may not use (16 atoms): 7 s on 4 vCPUs (Intel Xeon).", "The learned potential PET-OMat, screening and relaxations of candidate slabs, 3 runs (at most 96 atoms): from 45 s (1 face) to 2.8 min (14 faces) on 16 vCPUs (AMD EPYC), summing to 4.5 min.", "r²SCAN relaxation in a fixed cell, 4 runs (32 atoms, spin-polarised, cell with vacuum): from 2.0 min (33 k-points, 6 steps) to 3.6 min (44 k-points, 6 steps) on 16 vCPUs (AMD EPYC), summing to 11 min.", "r²SCAN single point, 7 runs (spin-polarised): from 86 s (32 atoms, 85 k-points, cell with vacuum) to 3.3 min (32 atoms, 102 k-points, cell with vacuum) on 16 vCPUs (AMD EPYC), summing to 16 min.", "Together these used 8.3 vCPU-hours.", "These runs were for 4 cuts of its faces together."]}}